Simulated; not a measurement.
{"formula": "BaWO4", "space_group": "I4_1/a", "property": "how the gap and the moments change with volume and pressure", "method": {"name": "a calculation under pressure, starting from the crystal as relaxed in optB86b-vdW", "program": "VASP 6.6.1", "run_in": "optB86b-vdW", "as_run": ["VASP calculated the response to pressure, in optB86b-vdW."], "in_general": "The crystal is held at 2% less and more volume, or 1% if its gap is narrow, with its shape and atoms relaxed, in the ground state's own method and magnetic order. The gap is that method's own, and not a hybrid's. No slope counts where the two sides differ widely, as when another band edge or spin state takes over. Our DFT code or VASP gives each cell's forces, stress, moments and levels. Our DFT code relaxes the atoms, and our own scripts do so for VASP, whose stress they correct for its cutoff. They also choose the cells and take differences."}, "structure": {"origin_choice": 2, "cell": {"a": 5.628, "c": 12.67}, "sites": [["Ba", "4a", 0, 0.25, 0.125], ["W", "4b", 0, 0.25, 0.625], ["O", "16f", 0.127, 0.0177, 0.7041]], "relaxed_in": "optB86b-vdW", "starting_structure": "a calculated one from the Materials Project"}, "values": {"gap's_slope_with_the_logarithm_of_the_volume_in_eV": 0.23, "gap's_slope_with_pressure_in_meV_per_GPa": -3.6, "least_direct_gap's_slope_with_the_logarithm_of_the_volume_in_eV": -0.26, "growth_of_the_moments_for_1%_more_volume_in_%": null, "bulk_modulus_under_hydrostatic_pressure_in_GPa": 63}, "notes_on_the_results": {"notes": ["VASP calculated the response to pressure, in optB86b-vdW.", "Under pressure: with 2% less and more volume (steps of 0.02 in ln V), and the shape and atoms relaxed, the pressure changes by +1.30 and −1.20 GPa, which is a bulk modulus of 62.5 GPa. Each 1% of volume changes a by 0.27% and c by 0.46%.", "The optB86b-vdW gap changes by −5 meV when squeezed and by +4 meV when stretched, so dE/d ln V is 0.23 eV and dE/dP is −3.6 meV per GPa.", "The least direct gap changes by +6 meV when squeezed and by −5 meV when stretched, so its dE/d ln V is −0.26 eV and its dE/dP is 4.1 meV per GPa."]}, "run_times": {"this_calculation": ["The learned potential PET-OMat, finite-difference Hessian to precondition DFT's relaxation, 7 runs (12 atoms): 8 to 11 s each on 4 vCPUs (AMD EPYC), summing to 69 s.", "VASP, optB86b-vdW relaxation in a fixed cell, 7 runs (12 atoms, 200 k-points): from 2.2 min (1 step) to 7.4 min (4 steps) on 16 vCPUs, summing to 28 min.", "VASP, optB86b-vdW single point with band energies, 3 runs (12 atoms, 4×4×4 k-mesh): from 89 s (bands at 24 k-points) to 2.0 min (bands at 44 k-points) on 16 vCPUs, summing to 5.1 min.", "Together these used 8.8 vCPU-hours."]}}